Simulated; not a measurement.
{"formula": "Y6Al2Sn", "space_group": "Immm", "property": "magnetic ground state among collinear orders", "method": {"name": "r²SCAN", "program": "dft", "known_error": "On metals with no moment on V to Ni or in an f shell in our tests, it told rightly whether a magnet has a net moment or is an antiferromagnet in 4 of 7, gave moments to 7 of 18 that have no magnetic order, and made weak magnets' moments several times too large. Its competing phases and elements may have used any of our builds. Put on one zero, their energies agreed within 0.13 meV per atom in nine of ten, but about one magnetic run in fifty ended in another state."}, "notes": ["The moments are spins alone, and a site's is that within a sphere whose radius is about 0.4 of its atom's shortest bond.", "A label such as Y1 counts that element's sites, in the structure's order.", "The values with spin–orbit coupling rest on a further run, with no atom moved and the spins started along c. All the others leave it out."], "caution": "Some of these results are doubtful; see the notes after them.", "structure": {"cell": {"a": 9.636, "b": 9.782, "c": 10.847}, "sites": [["Y", "8l", 0, 0.2024, 0.1773], ["Y", "8m", 0.3015, 0, 0.2415], ["Y", "8n", 0.3138, 0.2792, 0], ["Al", "4e", 0.1457, 0, 0], ["Al", "4i", 0, 0, 0.3808], ["Sn", "2b", 0, 0.5, 0.5], ["Sn", "2d", 0.5, 0, 0.5]], "relaxed_in": "r²SCAN", "starting_structure": "a calculated one from the Alexandria database"}, "values": {"magnetic_order": "antiferromagnetic", "kind_of_order_is_decided_in_this_method": true, "net_moment_μB_per_formula_unit": 0.0, "site_moments_μB": {"Y1": [0.19, -0.19], "Y2": [0.18, -0.18], "Y3": [0.15, -0.15], "Sn1": [0.04, -0.04], "Sn2": [0.11, -0.11]}, "with_spin_orbit": {"sizes_of_spin_moments_μB": {"Y": 0.18}}, "without_it_on_the_same_k_points": {"sizes_of_spin_moments_μB": {"Y": 0.18}}, "list_of_orders": [{"order": "the ground state's order (spins opposed in all of the Y1–Y2 pairs at 3.58 Å and none at 3.60 Å)", "energy_meV_per_magnetic_atom": -5.2}, {"order": "parallel spins (0.1 μB on Y)", "energy_meV_per_magnetic_atom": 0}, {"order": "no moments", "energy_meV_per_magnetic_atom": 1.9}]}, "ground_state": {"method": "r²SCAN", "program": "dft", "energy_above_hull_meV_per_atom": 44}, "notes_on_the_results": {"notes": ["By their coarse meshes of k-points, the list's energies can be several meV off.", "Spins are opposed in half of the Y1–Y2 pairs at 3.59 Å and in none of the Y3–Y3 pairs at 3.59 Å. Only some starts reach its moments, and DFT often gives such a metal moments that the real one lacks, so this one's may not be real.", "This is the lowest state found from 50 collinear starts. The list's distances and energies, per Y, are from rougher runs with fewer k-points, on the structure relaxed from parallel spins. With the two compared states relaxed and with the full k-points, this state lies 6.2 meV per Y below parallel spins."]}}